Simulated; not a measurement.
{"formula": "C2H9BKN", "space_group": "P2_1/c", "property": "point defect", "of": {"defect": "O on N's site"}, "method": {"name": "HSE06 supercell at one k-point, with the atoms held where r²SCAN+rVV10 left them after a search in PBEsol, and corrected for its size", "program": "VASP 6.6.1, with our DFT code for the band gap and the permittivities, and pydefect 0.10.1 for the correction"}, "notes": ["Charges from +1 to −1 were calculated, in a supercell of 112 atoms whose images lie 10.7 Å apart. There, at one mean-value k-point, away from Γ, VASP relaxed ten defect structures with PBEsol, and then, with r²SCAN+rVV10, the best at each charge that the defect held. A relaxation stops, often at its first step in the second functional, once it is predicted to gain under 4 meV more in the first or 8 meV in the second, and that gain is counted. One that runs out of steps may have up to 50 meV left. The size correction (after Kumagai and Oba) uses a static permittivity of 3.4 to 3.7 by axis.", "Only the nearest neighbours are listed, so longer bonds may be left out.", "The remaining notes are on the crystal's structure and ground state.", "The gap in r²SCAN+rVV10 is typically 20 to 30% too narrow, by our tests."], "caution": "Some of these results are doubtful; see the notes after them.", "structure": {"cell": {"a": 10.645, "b": 5.347, "c": 9.373, "beta": 95.32}, "sites": [["K", "4e", 0.1387, 0.0264, 0.1841], ["B", "4e", 0.1524, 0.4984, 0.3454], ["C", "4e", 0.3493, 0.1884, 0.9624], ["C", "4e", 0.3632, 0.5868, 0.2664], ["N", "4e", 0.2856, 0.0976, 0.8294], ["H", "4e", 0.092, 0.1617, 0.905], ["H", "4e", 0.0971, 0.5396, 0.2257], ["H", "4e", 0.1509, 0.6958, 0.4172], ["H", "4e", 0.2925, 0.1671, 0.5081], ["H", "4e", 0.3201, 0.6427, 0.1606], ["H", "4e", 0.3679, 0.039, 0.0438], ["H", "4e", 0.377, 0.7578, 0.3333], ["H", "4e", 0.4413, 0.2296, 0.4459], ["H", "4e", 0.4572, 0.5125, 0.2519]], "relaxed_in": "r²SCAN+rVV10", "starting_structure": "a measured one from the Crystallography Open Database"}, "values": {"host_band_gap_eV": 5.02, "stable_charges": [1, 0, -1], "transition_levels": [{"charges": "+1/0", "above_valence_band_eV": 2.02, "below_conduction_band_eV": 3.0}, {"charges": "0/-1", "above_valence_band_eV": 3.89, "below_conduction_band_eV": 1.13}]}, "ground_state": {"method": "r²SCAN+rVV10", "program": "our DFT code", "energy_above_hull_meV_per_atom": 138, "magnetic_order": "none"}, "notes_on_the_results": {"notes": ["VASP then ran HSE06 on three of the defect's structures and on the perfect cell, with the atoms held. Those are the states that were stable in r²SCAN or might become so, and the hybrid hasn't tested any other charge. The valence-band top is the perfect cell's highest level, moved by r²SCAN's step from its k-point to the true top, and the gap of 5.0 eV is HSE06's by our DFT code.", "As the Fermi level rises through the gap, the defect's charge goes from +1 to 0, then −1. (+1/0) lies 2.02 eV above the valence-band top and 3.00 eV below the conduction-band bottom. (0/−1) lies 3.89 eV above the valence-band top and 1.13 eV below the conduction-band bottom.", "Counting from the valence-band top, the study from r²SCAN+rVV10's energies, in the same gap, has (+1/0) at 1.89 eV; (0/−1) at 3.89 eV.", "At a charge of +1, it has 1 C at 1.41 Å and 1 B at 1.49 Å, where N had 2 C at 1.45 Å and 1 B at 1.53 Å (of which 1 C is now 3.35 Å away), and lies 1.3 Å off the site, and 2 H atoms have moved 2.1 to 2.2 Å off their sites. At a charge of 0, with one unpaired electron and 88% of the atoms' spin on one C and one N, it has 1 C at 1.41 Å and 1 B at 1.48 Å, where N had 2 C at 1.45 Å and 1 B at 1.53 Å (of which 1 C is now 3.41 Å away), and lies 1.3 Å off the site, and 2 H atoms have moved 2.0 Å off their sites. At a charge of −1, it has 1 C at 1.43 Å and 1 B at 1.48 Å, where N had 2 C at 1.45 Å and 1 B at 1.53 Å (of which 1 C is now 3.59 Å away), and lies 1.6 Å off the site, and 2 H atoms have moved 1.8 to 2.3 Å off their sites.", "At a charge of −1, HSE06 leaves a force of 0.8 eV/Å, net of any in the perfect cell, on an atom, so that state might gain up to some tenths of an eV by relaxing.", "HSE06 often makes so wide a gap too narrow, by a few tenths of an eV or, in the widest, by over 2 eV, so levels may lie further from one edge or both than is given, and one just inside the true gap may be missed.", "The remaining notes are on the crystal's structure and ground state.", "Its volume ends 7% smaller than in the measured structure from which it began. The calculation leaves out thermal and zero-point expansion."], "on_the_method": {"known_error": "Twenty donors' levels were 0.13 eV from measured ones on average, but the eight deeper than 0.1 eV were 0.3 off and the worst 1.2."}}, "run_times": {"this_property": ["Our DFT code, r²SCAN single point, 2 runs (56 atoms): 7 s (24 k-points) and 13 s (80 k-points) on 16 vCPUs (AMD EPYC).", "Our DFT code, r²SCAN single point with band energies, 2 runs (56 atoms, 24 k-points): 8 s (bands at 10 k-points) and 13 s (bands at 55 k-points) on 16 vCPUs (AMD EPYC).", "Our DFT code, HSE06 single point (56 atoms, 12 k-points): 68 s on 16 vCPUs (AMD EPYC).", "Our DFT code, r²SCAN single point with band energies (56 atoms, 48 k-points, bands at 4 k-points): 26 s on 16 vCPUs (Intel Xeon).", "Our DFT code, r²SCAN DFPT Γ-point phonons, permittivity and Born charges with their ground state (56 atoms, 24 k-points, further k-points of its own for the field's response): 1.8 min on 16 vCPUs (Intel Xeon).", "pydefect, finite-size charge corrections, 12 runs: 2 to 3 s each on 4 vCPUs, summing to 25 s.", "Its runs, timed or not, include those on the perfect crystal, and the semilocal search for the defect's structures."]}}